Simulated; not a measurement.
{"property": "core-level binding energies and their shifts (XPS)", "surface": "hydroxylated monoclinic HfO₂(-111), with 2.3 terminal OH and 2.3 bridging OH per nm²", "species": "What this step leaves on the surface.", "step": "Later ligand exchange, on hydroxylated monoclinic HfO₂(-111), with 2.3 terminal OH and 2.3 bridging OH per nm²: first ZrCp(NMe₂)₃ binds at O–H and loses NMe₂ as HNMe₂; and in this step the grafted group loses NMe₂ as HNMe₂ to another O–H", "equation": "O–H* + O–Zr(C₅H₅)(NMe₂)₂* → (O)₂Zr(C₅H₅)(NMe₂)* + HNMe₂", "notation": "A star marks what is bound to the surface. The atoms before a grafted atom count the surface's hydrogens that its ligands have taken, and it may be bonded to more. Cp is cyclopentadienyl and NMe₂ is dimethylamido.", "molecules": ["ZrCp(NMe₂)₃, (cyclopentadienyl)tris(dimethylamido)zirconium", "HNMe₂, dimethylamine"], "structure_from": "r²SCAN+rVV10 in our DFT code relaxed it, after a search with a learned potential. In that functional the step's energy is +0.97 eV, where a negative one is downhill. That doesn't show that the step occurs, and the product may have lower forms.", "series": ["Core levels after a step on several surfaces: first ZrCp(NMe₂)₃ binds at X–H and loses NMe₂ as HNMe₂; and in this step the grafted group loses NMe₂ as HNMe₂ to another X–H, changing the surface", "Core levels after a step on hydroxylated monoclinic HfO₂(-111), with 2.3 terminal OH and 2.3 bridging OH per nm²: first M(C₅H₅)(NMe₂)₃ binds at O–H and loses NMe₂ as HNMe₂; and in this step the grafted group loses NMe₂ as HNMe₂ to another O–H, changing the central atom M", "Core levels after a step on hydroxylated monoclinic HfO₂(-111), with 2.3 terminal OH and 2.3 bridging OH per nm²: first a precursor of Zr binds at O–H and loses NMe₂ as HNMe₂; and in this step the grafted group loses NMe₂ as HNMe₂ to another O–H, changing the rest of the precursor", "Core levels after a step on hydroxylated monoclinic HfO₂(-111), with 2.3 terminal OH and 2.3 bridging OH per nm²: ZrCp(NMe₂)₃ loses one NMe₂ after another, the first as it arrives from the gas, changing the number of ligands already lost"], "slab": "The slab was cut from the bulk crystal, with 3 trilayers, of which the lowest is held. Water was split on it, at places that were sought with the learned potential PET-MAD and ranked in r²SCAN+rVV10. Its back has the same ending, which is held too. Here its cell has 78 O, 36 Hf, 21 H, Zr, 7 C and N in all, on 1.31 nm², which makes 0.76 of the added species per nm². A terminal OH can lean over to bridge two Hf at almost no change of energy, so an adsorbate can move it. On the like face of ZrO₂ every OH is bridging.", "definition": "A binding energy is the energy that takes one electron out of that atom's core shell, with the other electrons relaxed and the nuclei held, as in the main line of an X-ray photoelectron spectrum (XPS). It counts from the clean face's vacuum level, with the substrate's own lines held where they are on the clean face, as spectra are aligned in practice. A measured spectrum counts from the sample's Fermi level, and so lies several eV lower, so it's the distances between the lines here, the substrate's included, that compare with one. A shift is this line less the other, so that a positive one is a higher binding energy. Its initial-state part is the change in the depth of the shell's Kohn–Sham level without a hole, and its final-state part is the rest, which is negative where the hole is better screened. Satellites, multiplets and vibrations are left out.", "method": "Plane-wave PAW DFT in VASP 6.6.1, in r²SCAN, HSE06 and PBEsol, all on that one structure, with a cutoff of 450 eV, real-space projectors, Gaussian smearing of 0.05 eV, the Γ point, and the Coulomb kernel cut off across the vacuum. The PAW files are O, Hf_sv_GW, H, Zr_sv, C and N_GW. Each energy is the difference of two self-consistent total energies, with and without the hole (ΔSCF). The hole is spherical and has no spin, and the rest of the core is frozen. The runs have no spin. The electron leaves the slab. Our own classical correction turns the thin slab, with a hole in every cell, into a thick solid with one hole. It treats the hole as a charge in a layered dielectric (after Komsa and Pasquarello, Phys. Rev. Lett. 110, 095505, 2013), whose permittivity is the slab's own answer to a field in r²SCAN. With a hole the bands' fillings are held, with few or no empty bands, so VASP's warnings of too few bands and of their order are expected. The energy is minimised until a step gains under 3 meV, or for at most 16 steps (twice, if those still gain over 30), in PBEsol from the ground state's orbitals, and then in each other functional from the last one's. That aims at the state which grows out of the ground state, though where the hole pulls an empty level down, electrons can drift into it. Charges are Bader's, from critic2, and count the hole's own. They're only a rough guide to a shift, since a hole makes its atom's basin swell, and the border between two atoms of one element moves easily. So a species' gain of Bader electrons overstates what the hole draws from the slab, most of all where its atom is bonded to the surface. A bond here is a distance within about 0.4 Å of the sum of two covalent radii.", "scale": "The calculation gives only differences, so each functional is made to match one measured line of each element, which no shift depends on: Zr 3d5/2 at 178.8 eV from the Fermi level in zirconium (as given by the X-Ray Data Booklet), with HSE06 made to match r²SCAN on ZrCl4 gas instead; N 1s at 405.52 eV in NH3 gas (as given by Jana and Herbert, 2023); C 1s at 290.84 eV in CH4 gas (as given by Wang and Chong, 2025); O 1s at 539.9 eV in H2O gas (as given by Ozaki et al., 2016); Hf 4f7/2 at 14.2 eV from the Fermi level in hafnium (as given by the X-Ray Data Booklet), with HSE06 made to match r²SCAN on HfCl4 gas instead. ", "known_errors": "Our lab check was on OH, water and small molecules on oxides, half of them on TiO₂. r²SCAN missed 14 measured shifts between two lines of one element in one sample by 0.30 eV on average, or 11% of their mean size (HSE06 by 0.31 eV and PBEsol by 0.29 eV), and by 1.1 at most, and had the right sign in 14 of the 14 of 0.2 eV or more. It missed 4 distances between lines of unlike elements by 0.34 eV on average, or 0.16% (HSE06 by 0.26 eV and PBEsol by 0.53 eV), and by 0.5 at most. That met our own marks. It had no case like this one, with such a species on this sort of substrate, so these values' errors may be larger. A transition metal's own line in a compound is less sure: r²SCAN missed 6 measured shifts of Ti, Cr, Fe and Co between gases by 0.45 eV on average, or 18% (HSE06 by 0.30 eV). The scale of Zr and Hf is set in a metallic crystal, and carries over to other materials less well. On such scales r²SCAN's binding energies of gases were off from measurements by -0.1 to +0.1 eV for Sn, -1.2 to -0.3 eV for Ti, -1.1 to -0.3 eV for Cr, +0.3 to +0.4 eV for Fe and +0.2 to +0.9 eV for Co (at most 0.3%), and no other element was tested. A distance between such a line and another element's has that error too, and shifts between like compounds should be surer. On the molecules by which we chose the PAW files, r²SCAN's shifts differed on average from those of all-electron PySCF, whose whole core relaxes, by 0.05 eV for Zr (2%; 4 molecules; 0.05 eV in the final-state part alone), 0.04 eV for N (1%; 8 molecules; 0.02 eV in the final-state part alone), 0.05 eV for C (1%; 10 molecules; 0.03 eV in the final-state part alone), 0.03 eV for O (2%; 8 molecules; 0.05 eV in the final-state part alone) and 0.04 eV for Hf (2%; 3 molecules; 0.25 eV in the final-state part alone). In tests on a few insulators and semiconductors, a line moved by 0.03 eV on average and 0.16 at most with the holes twice as far apart, at the same coverage (21 holes, in PBEsol); by 0.03 eV on average and 0.10 at most with a thicker slab (9 holes, in PBEsol); by 0.01 eV on average and 0.08 at most with a finer k-mesh (15 holes, in PBEsol); by 0.03 eV on average and 0.13 at most with a cutoff of 600 eV and exact projectors (9 holes, in r²SCAN). Between our thin slabs of one compound, the distance of the substrate's own lines from each other varies by up to about 0.4 eV (0.7 in SrTiO₃). No shift of a surface species from a free molecule was checked against measurements, and such a one also has the error of the face's vacuum level. The lines are for this coverage, and include the field of the species in the other cells. In three PBEsol tests outside metals, a quarter of the coverage moved a line by 0.14 to 0.37 eV, or 14 to 27% of the species' change to the vacuum level. A line also depends on its structure: bonds 0.02 Å shorter moved one molecule's Hf 4f by 0.22 eV.", "not_calculated": "The lines of 3 further sorts of atom in or beside the species.", "substrate": {"about": "Its own lines are of a hole on one atom near the clean slab's middle, which is only 5 Å under its outermost atoms, moved by their initial-state shifts to the mean of that element's atoms there.", "binding_energy_eV": {"Hf 4f7/2": {"r²SCAN": 21.33, "HSE06": 21.31, "PBEsol": 20.97}, "O 1s": {"r²SCAN": 535.2, "HSE06": 535.2, "PBEsol": 535.35}}, "standard_deviation_of_those_atoms'_levels_in_r²SCAN_eV": {"Hf": 0.05, "O": 0.21}, "electronic_permittivity_in_the_slab's_middle_in_r²SCAN": 4.5, "change_of_the_vacuum_level_from_the_clean_face's_in_r²SCAN_eV": -0.32}, "lines": [{"line": "Zr 3d5/2", "atom": "Zr1", "which_is": "Zr in C7H11NZr, bonded to N and 5 C, and to 4 O of the surface", "atoms_like_it_with_itself": 1, "bond_lengths_ang": {"N": [2.29], "C": [2.52, 2.54, 2.55, 2.57, 2.57], "surface O": [1.93, 2.08, 2.45, 2.61]}, "height_over_the_clean_face's_outermost_heavy_atom_ang": 0.5, "binding_energy_eV": {"r²SCAN": 185.94, "HSE06": 185.88, "PBEsol": 185.66}, "shifts": [{"from": "free ZrCp(NMe2)3's Zr bonded to 3 N and 5 C", "eV": {"r²SCAN": 0.48, "HSE06": 0.48, "PBEsol": 0.47}, "initial-state_part_in_r²SCAN_eV": 1.26, "final-state_part_in_r²SCAN_eV": -0.78}], "in_r²SCAN": {"bader_charge_without_and_with_the_hole_e": [2.41, 2.34], "species'_gain_of_bader_electrons_with_the_hole": 0.51, "correction_for_the_hole's_images_already_included_eV": 2.68}}, {"line": "N 1s", "atom": "N2", "which_is": "N in C7H11NZr, bonded to 2 C and Zr, and to Hf of the surface", "atoms_like_it_with_itself": 1, "bond_lengths_ang": {"C": [1.46, 1.47], "Zr": [2.29], "surface Hf": [2.32]}, "height_over_the_clean_face's_outermost_heavy_atom_ang": 0.7, "binding_energy_eV": {"r²SCAN": 403.01, "HSE06": 403.1, "PBEsol": 403.18}, "shifts": [{"from": "free ZrCp(NMe2)3's N bonded to 2 C and Zr (the mean of 3 such atoms, at 402.79 eV in r²SCAN, which lie from 402.59 to 402.92)", "eV": {"r²SCAN": 0.22, "HSE06": 0.29, "PBEsol": 0.19}, "initial-state_part_in_r²SCAN_eV": 1.17, "final-state_part_in_r²SCAN_eV": -0.95}], "in_r²SCAN": {"bader_charge_without_and_with_the_hole_e": [-1.28, -1.21], "species'_gain_of_bader_electrons_with_the_hole": 0.25, "correction_for_the_hole's_images_already_included_eV": 2.66}}, {"line": "C 1s", "atom": "C3", "which_is": "C in C7H11NZr, bonded to 3 H and N", "atoms_like_it_with_itself": 2, "bond_lengths_ang": {"H": [1.09, 1.1, 1.1], "N": [1.47]}, "height_over_the_clean_face's_outermost_heavy_atom_ang": 1.4, "binding_energy_eV": {"r²SCAN": 290.34, "HSE06": 290.38, "PBEsol": 290.29}, "shifts": [{"from": "free ZrCp(NMe2)3's C bonded to 3 H and N", "eV": {"r²SCAN": -0.47, "HSE06": -0.43, "PBEsol": -0.51}, "initial-state_part_in_r²SCAN_eV": 0.56, "final-state_part_in_r²SCAN_eV": -1.03}], "in_r²SCAN": {"bader_charge_without_and_with_the_hole_e": [0.3, -0.79], "species'_gain_of_bader_electrons_with_the_hole": 0.16, "range_of_the_like_atoms'_initial-state_shifts_from_this_one_eV": [0.0, 0.24], "correction_for_the_hole's_images_already_included_eV": 2.73}}, {"line": "C 1s", "atom": "C4", "which_is": "C in C7H11NZr, bonded to H, 2 C and Zr", "atoms_like_it_with_itself": 5, "bond_lengths_ang": {"H": [1.08], "C": [1.41, 1.42], "Zr": [2.57]}, "height_over_the_clean_face's_outermost_heavy_atom_ang": 2.1, "binding_energy_eV": {"r²SCAN": 289.38, "HSE06": 289.49, "PBEsol": 289.43}, "shifts": [{"from": "free ZrCp(NMe2)3's C bonded to H, 2 C and Zr", "eV": {"r²SCAN": -0.45, "HSE06": -0.45, "PBEsol": -0.47}, "initial-state_part_in_r²SCAN_eV": 0.42, "final-state_part_in_r²SCAN_eV": -0.87}], "in_r²SCAN": {"bader_charge_without_and_with_the_hole_e": [-0.15, -1.27], "species'_gain_of_bader_electrons_with_the_hole": 0.2, "range_of_the_like_atoms'_initial-state_shifts_from_this_one_eV": [-0.17, 0.1], "correction_for_the_hole's_images_already_included_eV": 2.84}}, {"line": "O 1s", "atom": "O5", "which_is": "surface O bonded to 3 Hf, and to Zr of the species", "atoms_like_it_with_itself": 1, "bond_lengths_ang": {"Hf": [2.09, 2.18, 2.28], "species Zr": [2.61]}, "height_over_the_clean_face's_outermost_heavy_atom_ang": -1.4, "binding_energy_eV": {"r²SCAN": 534.8, "HSE06": 534.79, "PBEsol": 534.95}, "shifts": [{"from": "the substrate's own line", "eV": {"r²SCAN": -0.41, "HSE06": -0.41, "PBEsol": -0.39}, "initial-state_part_in_r²SCAN_eV": -0.32, "final-state_part_in_r²SCAN_eV": -0.09}], "in_r²SCAN": {"bader_charge_without_and_with_the_hole_e": [-1.34, -0.82], "correction_for_the_hole's_images_already_included_eV": 2.43}}, {"line": "O 1s", "atom": "O6", "which_is": "surface O bonded to 3 Hf, and to Zr of the species", "atoms_like_it_with_itself": 1, "bond_lengths_ang": {"Hf": [2.14, 2.18, 2.22], "species Zr": [2.45]}, "height_over_the_clean_face's_outermost_heavy_atom_ang": -1.5, "binding_energy_eV": {"r²SCAN": 535.22, "HSE06": 535.22, "PBEsol": 535.34}, "shifts": [{"from": "the substrate's own line", "eV": {"r²SCAN": 0.02, "HSE06": 0.02, "PBEsol": -0.01}, "initial-state_part_in_r²SCAN_eV": 0.04, "final-state_part_in_r²SCAN_eV": -0.02}], "in_r²SCAN": {"bader_charge_without_and_with_the_hole_e": [-1.37, -0.83], "correction_for_the_hole's_images_already_included_eV": 2.44}}, {"line": "Hf 4f7/2", "atom": "Hf7", "which_is": "surface Hf bonded to 6 O, and to N of the species", "atoms_like_it_with_itself": 1, "bond_lengths_ang": {"O": [2.1, 2.11, 2.14, 2.18, 2.18, 2.19], "species N": [2.32]}, "height_over_the_clean_face's_outermost_heavy_atom_ang": -1.5, "binding_energy_eV": {"r²SCAN": 21.22, "HSE06": 21.2, "PBEsol": 20.87}, "shifts": [{"from": "the substrate's own line", "eV": {"r²SCAN": -0.11, "HSE06": -0.11, "PBEsol": -0.1}, "initial-state_part_in_r²SCAN_eV": -0.1, "final-state_part_in_r²SCAN_eV": -0.01}], "in_r²SCAN": {"bader_charge_without_and_with_the_hole_e": [2.63, 2.75], "correction_for_the_hole's_images_already_included_eV": 2.44}}, {"line": "O 1s", "atom": "O8", "which_is": "surface O bonded to 2 Hf, and to Zr of the species", "atoms_like_it_with_itself": 1, "bond_lengths_ang": {"Hf": [2.03, 2.14], "species Zr": [2.08]}, "height_over_the_clean_face's_outermost_heavy_atom_ang": -0.7, "binding_energy_eV": {"r²SCAN": 534.71, "HSE06": 534.71, "PBEsol": 534.88}, "shifts": [{"from": "the substrate's own line", "eV": {"r²SCAN": -0.49, "HSE06": -0.48, "PBEsol": -0.47}, "initial-state_part_in_r²SCAN_eV": -0.52, "final-state_part_in_r²SCAN_eV": 0.03}], "in_r²SCAN": {"bader_charge_without_and_with_the_hole_e": [-1.28, -0.79], "correction_for_the_hole's_images_already_included_eV": 2.49}}, {"line": "O 1s", "atom": "O9", "which_is": "surface O bonded to Hf, and to Zr of the species", "atoms_like_it_with_itself": 1, "bond_lengths_ang": {"Hf": [2.01], "species Zr": [1.93]}, "height_over_the_clean_face's_outermost_heavy_atom_ang": 0.3, "binding_energy_eV": {"r²SCAN": 533.94, "HSE06": 533.89, "PBEsol": 534.12}, "shifts": [{"from": "the substrate's own line", "eV": {"r²SCAN": -1.26, "HSE06": -1.31, "PBEsol": -1.22}, "initial-state_part_in_r²SCAN_eV": -1.18, "final-state_part_in_r²SCAN_eV": -0.08}], "in_r²SCAN": {"bader_charge_without_and_with_the_hole_e": [-1.21, -0.74], "correction_for_the_hole's_images_already_included_eV": 2.59}}], "agreement_of_the_functionals": {"shifts_whose_sign_they_agree_on": 8, "shifts_whose_sign_they_disagree_on": 0, "other_shifts_within_0.1_eV_of_zero_in_one_or_more": 1, "their_mean_span": "0.04 eV, or 10% of the shifts' mean size"}, "clean_face's_top_atoms'_binding_energies_in_r²SCAN_eV": ["O bonded to H and Hf, 0.0 Å deep: 535.96", "Hf bonded to 7 O, 1.9 Å deep: 21.28", "Hf bonded to 7 O, 2.2 Å deep: 21.59", "O bonded to H and 2 Hf, 0.6 Å deep: 536.22", "O bonded to 3 Hf, 1.3 Å deep: 534.75", "O bonded to 3 Hf, 1.2 Å deep: 535.15", "Hf bonded to 6 O, 1.9 Å deep: 21.52", "O bonded to 4 Hf, 2.8 Å deep: 535.51", "O bonded to 3 Hf, 2.0 Å deep: 534.75", "O bonded to 3 Hf, 1.7 Å deep: 535.11", "O bonded to 3 Hf, 3.2 Å deep: 535.19"], "structure": {"about": "In Å, with z along the outward normal. The atoms with lines are numbered, and the rest of the species and the slab's nearest atoms follow.", "cell_ang": [[11.87, 0.0, 0.0], [-4.945, 11.033, 0.0], [0.0, 0.0, 25.0]], "atoms": ["Zr1 0.00 0.00 0.00", "N2 -1.12 1.99 0.18", "C3 -0.50 3.10 0.90", "C4 1.96 0.52 1.58", "O5 -1.72 0.42 -1.92", "O6 0.80 -1.13 -2.03", "Hf7 -0.69 2.34 -2.08", "O8 1.00 1.35 -1.23", "O9 -1.21 -1.49 -0.23", "C 0.25 -0.75 2.43", "C 0.80 0.56 2.38", "C 2.11 -0.81 1.12", "C 1.07 -1.60 1.66", "H -0.66 -1.04 2.94", "H 0.40 1.43 2.88", "H 2.58 1.36 1.31", "H 2.90 -1.16 0.47", "H 0.89 -2.63 1.43", "C -2.53 1.91 0.58", "H -3.08 2.82 0.30", "H -2.62 1.80 1.67", "H -3.01 1.04 0.13", "H -0.97 4.05 0.61", "H -0.62 3.00 1.98", "H 0.57 3.16 0.67", "Hf -1.30 -1.81 -2.21", "Hf 2.01 0.48 -2.77", "Hf -3.64 0.75 -2.69", "O 0.67 3.93 -2.11", "O 0.29 1.38 -3.68", "Hf 1.82 -3.00 -2.43", "O -1.80 4.18 -1.73", "O -2.45 2.38 -3.39", "O 1.70 -3.73 -0.53", "H 2.55 -3.81 -0.08", "O -1.90 9.62 -3.33", "O -3.28 -1.28 -3.13", "O -0.16 -3.56 -2.40", "O -2.56 -3.35 -1.72", "O 3.87 0.36 -1.73", "O 2.96 2.39 -3.17", "O -4.74 2.50 -2.30", "O 0.28 -5.95 -1.13", "O -1.16 -1.97 -4.39", "O -0.96 7.70 -1.85", "H 0.81 -5.21 -0.73", "O 1.51 -2.98 -4.74", "Hf -0.04 9.56 -2.21", "Hf -0.55 5.69 -2.46"]}, "run_times": ["the ground state of a slab in VASP, in PBEsol and then r²SCAN and then HSE06, with its answer to a field (144 atoms): 5,325 s on 16 vCPUs (AMD EPYC).", "a core hole of a slab in VASP, in PBEsol and then r²SCAN and then HSE06, 9 runs (144 atoms): 1,798 to 3,439 s each on 16 vCPUs (AMD EPYC, Intel Xeon)."]}